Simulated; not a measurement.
{"formula": "MgPbAt4", "space_group": "C2/m", "property": "refractive index and optical absorption", "method": {"name": "r²SCAN with spin–orbit coupling, by independent particles, with the shift that would give HSE06's gap without the coupling, and without excitons, local fields or phonons", "program": "dft", "known_error": "In our tests it missed 15 measured gaps of compounds of Tl, Pb or Bi by 0.4 eV on average, mostly too low, and eight refractive indices were 4% too high."}, "notes": ["Each transition is smeared by 0.1 eV, which limits how well an onset is placed.", "Local fields would lower the index and the absorption most for light polarised perpendicular to its layers. In our tests on four layered semiconductors, that index less the one within the layers was 0.2 to 0.6 too high, so a large birefringence may be half the real one, and a small one many times too small or of the wrong sign.", "In our tests on five halides of Tl or Pb, HSE06's gap with the coupling was 0.4 to 1.0 eV narrower than the measured one.", "The remaining notes are on the crystal's structure and ground state.", "Nearly all the compounds of At from which the hull is built are copies of like elements' compounds, so a missing competing phase is likelier than usual.", "Spin–orbit coupling, left out unless a result names it, is strong in At. In our r²SCAN tests it raised four astatides' formation energies by 0.2 eV per At atom, lowered KAtF₄'s by as much, and narrowed the astatides' gaps by up to 0.9 eV.", "The gap in r²SCAN+rVV10 is typically 20 to 30% too narrow, by our tests.", "With spin–orbit coupling a gap in r²SCAN+rVV10 is usually too narrow, so it needn't be nearer the real one than the gap without."], "caution": "Some of these results are doubtful; see the notes after them.", "values": {"refractive_index_at_long_wavelengths": 2.71, "electronic_permittivity": 7.35, "refractive_index_at_589_nm": 3.39, "refractive_index_at_589_nm_by_polarisation": {"nearly perpendicular to the bc plane": 3.2, "along b": 3.52, "at 5° from c": 3.53}, "birefringence_at_long_wavelengths": 0.199, "birefringence_at_589_nm": 0.336, "abbe_number": null, "onset_of_direct_absorption_at_1_per_μm_eV": 1.76, "onset_above_band_gap_eV": 0.2, "onset_of_direct_absorption_at_10_per_μm_eV": 2.07, "direct_absorption_at_589_nm_per_μm": 11, "efficiency_of_an_ideal_solar_cell_0.5_μm_thick_by_direct_absorption_percent": 23.7}, "structure": {"cell": {"a": 16.154, "b": 4.423, "c": 7.87, "beta": 118.01}, "sites": [["Pb", "2a", 0, 0, 0], ["Mg", "2d", 0, 0.5, 0.5], ["At", "4i", 0.1257, 0, 0.7707], ["At", "4i", 0.369, 0, 0.6783]], "relaxed_in": "r²SCAN+rVV10", "starting_structure": "a guess, made by putting other elements into a structure that a learned potential had relaxed, and scaling its cell"}, "ground_state": {"method": "r²SCAN+rVV10", "program": "dft", "energy_above_hull_meV_per_atom": 18, "magnetic_order": "none"}, "notes_on_the_results": {"notes": ["Every transition is moved up by 0.23 eV, which without the coupling would make the least direct gap 2.82 eV, as in HSE06. The coupling narrows r²SCAN's least direct gap by 1.07 eV, to 1.53 eV, which the shift makes 1.76 eV. It narrows r²SCAN's band gap by 1.01 eV, and the same change turns the 2.56 eV in HSE06 into 1.55 eV.", "The absorption at 589 nm is rough: near that height above the edge, a sum on this k-mesh without the coupling is up to 30% off the converged absorption. The absorption that is given below without the coupling is the converged one.", "Some polarisation reaches 1 per μm at 1.76 eV, and at 1.99 eV all of them do, a spread of 0.23 eV. The first polarisation lies along b and the last at 7° from a, 90° apart.", "Up to 9 eV, the mean ε₂, smoothed by 0.1 eV, has peaks of 8.2 at 3.0 eV, 8.5 at 4.0 eV and 6.2 at 7.2 eV.", "Light of 589 nm lies above the direct gap, so the index there is the real part of a complex one, which we haven't tested and which can change fast with the wavelength. The mean index doesn't rise from 656 nm to 486, where it is 3.32 and 3.09, so it has no Abbe number.", "Sunlight (AM1.5G) offers 27.1 mA/cm² above the band gap of 1.55 eV, of which a film 500 nm thick on a mirror, with no reflection at its front, absorbs 20.6 by direct transitions. With only the radiative loss of a perfect absorber with that gap, a film's efficiency would be 23.7%.", "Without the coupling, by the same functional and shift, absorption would reach 1 per μm at 2.91 eV, which is 0.35 eV above its band gap of 2.56 eV; the spread between polarisations would be 0.29 eV; the index at 589 nm would be 2.74; the Abbe number would be 7.6; a film's efficiency would be 5.0%."]}, "run_times": {"this_property": ["r²SCAN single point, 2 runs (6 atoms): 12 s (45 k-points) and 35 s (160 k-points) on 4 vCPUs (Intel Xeon).", "r²SCAN single point with band energies, 2 runs (6 atoms, 45 k-points): 23 s (bands at 37 k-points) and 43 s (bands at 92 k-points) on 4 vCPUs (Intel Xeon).", "HSE06 single point with band energies (6 atoms, 45 k-points, bands at 7 k-points): 39 s on 16 vCPUs (Intel Xeon).", "r²SCAN+SOC single point with band energies (6 atoms, 45 k-points, with a search for the band edges over many further k-points): 3.8 min on 16 vCPUs (Intel Xeon).", "r²SCAN+SOC single point with independent-particle optics (6 atoms, 48 k-points, 1,296-point k-mesh for the optics, 84 empty bands): 41 min on 16 vCPUs (Intel Xeon).", "r²SCAN single point with independent-particle optics (6 atoms, 48 k-points, 1,296-point k-mesh for the optics, 42 empty bands): 2.8 min on 16 vCPUs (Intel Xeon).", "r²SCAN single point with independent-particle optics (6 atoms, 64 k-points, 42 empty bands, k·p interpolation between the k-points): 6.7 min on 4 vCPUs (Intel Xeon).", "Together these used 13 vCPU-hours."]}}